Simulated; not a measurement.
{"formula": "SrRuO3", "space_group": "C222_1", "property": "electronic permittivity and Born charges", "method": {"name": "HSE06 perturbation theory, with the ions held, on the structure from r²SCAN, in its magnetic order", "program": "dft", "known_error": "In our tests of HSE06 on 15 magnetic insulators, beside four in which it gave no value or didn't finish, the electronic permittivity was typically 6% from the measured one, and no crystal's mean error was much over 10%, except in two compounds of Eu, whose values were 20 and 51% too high, but no tested crystal had a moment on a 4d or 5d metal."}, "notes": ["HSE06, or a U, can also open a gap in a crystal that is really a metal, and an insulator's response then doesn't apply to it.", "The remaining notes are on the crystal's structure and ground state.", "Without a U, r²SCAN can turn an insulating oxide or halide with moments into a metal.", "r²SCAN can give a metal moments that are too large, or that the real one lacks, and can choose the wrong order."], "caution": "Some of these results are doubtful; see the notes after them.", "values": {"electronic_permittivity": null, "refractive_index": null, "principal_refractive_indices": null, "birefringence": null, "reflectance_below_the_gap": null, "electronic_polarisability_Å3_per_formula_unit": null, "electronic_permittivity_tensor": null, "born_charges_e": null}, "structure": {"cell": {"a": 5.597, "b": 9.635, "c": 9.388}, "sites": [["Sr", "4a", 0.0328, 0, 0], ["Sr", "4b", 0, 0.3454, 0.25], ["Ru", "8c", 0.0365, 0.3309, 0.8828], ["O", "4a", 0.5765, 0, 0], ["O", "4b", 0, 0.8308, 0.25], ["O", "8c", 0.1731, 0.2492, 0.4723], ["O", "8c", 0.2368, 0.4104, 0.7231]], "relaxed_in": "r²SCAN", "starting_structure": "a calculated one from the Open Quantum Materials Database"}, "ground_state": {"method": "r²SCAN", "program": "dft", "energy_above_hull_meV_per_atom": 27, "magnetic_order": "antiferromagnetic"}, "notes_on_the_results": {"notes": ["The numbers that follow are only as calculated, and are too unsure to count as results. The response to a field didn't converge with the k-points of our usual mesh, and a run on a finer one gave no result.", "Electronic permittivity ε∞, with the ions held: 7.35 along a, 7.85 along b and 9.68 along c, with a mean of 8.30. Well below the gap and above the vibrations, the mean gives a refractive index of 2.880, and the birefringence is 0.401.", "Born charges in e, as means over directions, with their range over an element's sites: Sr +2.56 to +2.77, Ru +4.97, O −3.38 to −1.95.", "The crystal has no gap in r²SCAN, and a separate run found one of 0.70 eV in HSE06.", "Where the gap without exact exchange is narrow or closed, as it is here, HSE06's electronic permittivity can be far off.", "The structure's stability wasn't tested in HSE06. In PBEsol+U a vibration at Γ is imaginary, at 46i cm⁻¹.", "The remaining notes are on the crystal's structure and ground state.", "The crystal lies 27 meV per atom above another structure of this formula, one from the Materials Project in space group Pnma.", "The ground state leaves out spin–orbit coupling, which is strong on Ru, and can change or remove the moments, and with them the order and any gap."]}, "run_times": {"this_property": ["HSE06 single point (20 atoms, 32 k-points, spin-polarised): 1.9 min on 16 vCPUs (AMD EPYC).", "HSE06 DFPT permittivity and Born charges with their ground state (20 atoms, 32 k-points, spin-polarised): 38 min on 32 vCPUs (AMD EPYC).", "PBEsol+U single point, 12 runs (20 atoms, spin-polarised): from 13 s (24 k-points, light settings) to 36 s (48 k-points) on 4 vCPUs (AMD EPYC), summing to 4.7 min.", "PBEsol+U single point (20 atoms, 360 k-points, spin-polarised): 53 s on 16 vCPUs (AMD EPYC).", "PBEsol+U search for the lowest filling of the orbitals, 2 runs (20 atoms, 16 k-points, spin-polarised, light settings): 15 s to 3.5 min each on 4 vCPUs (AMD EPYC).", "PBEsol+U single point with band energies, 2 runs (20 atoms, 360 k-points, spin-polarised): 46 s (bands at 14 k-points) and 90 s (bands at 242 k-points) on 16 vCPUs (AMD EPYC).", "HSE06 DFPT permittivity and Born charges with their ground state, unfinished (20 atoms, 144 k-points, spin-polarised): 12 h on 32 vCPUs (AMD EPYC).", "Together these used 396 vCPU-hours."]}}